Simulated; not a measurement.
{"formula": "C14H18N4Se2", "space_group": "P-1", "property": "refractive index and optical absorption", "method": {"name": "r²SCAN+rVV10 by independent particles, moved to HSE06's gap, without excitons, local fields, phonons or spin–orbit coupling", "program": "dft", "known_error": "In our tests on three crystals of molecules or rare-gas atoms the refractive index was 6 to 9% too high, partly because their relaxed cells are denser than the measured ones."}, "notes": ["Local fields, which are strong in a molecule or a molecular ion, would lower the index most along its bonds, and can halve the birefringence.", "The onsets rest on HSE06's gap, which is too narrow in such crystals, and leave out excitons, which lower a real edge and so take back much of that error, or reverse it. In our two tests, that gap lay 0.3 and 0.4 eV above the measured edge of absorption.", "Coordinates of k are in the reciprocal axes of the conventional cell.", "The remaining notes are on the crystal's structure and ground state.", "In a crystal of molecules, the gap in r²SCAN+rVV10 was typically 35 to 45% narrower than by G₀W₀ in our tests."], "caution": "The crystal's structure or ground state is in some doubt; see the notes after the results.", "values": {"refractive_index_at_long_wavelengths": 1.87, "electronic_permittivity": 3.51, "refractive_index_at_589_nm": 1.94, "refractive_index_at_589_nm_by_polarisation": {"at 39° from c": 1.77, "at 40° from b": 1.9, "at 14° from a": 2.12}, "birefringence_at_long_wavelengths": 0.293, "birefringence_at_589_nm": 0.345, "abbe_number": 18, "onset_of_direct_absorption_at_1_per_μm_eV": 3.51, "onset_above_band_gap_eV": 0.03, "onset_of_direct_absorption_at_10_per_μm_eV": 4.01, "direct_absorption_at_589_nm_per_μm": 0, "efficiency_of_an_ideal_solar_cell_0.5_μm_thick_by_direct_absorption_percent": 1.2}, "structure": {"cell": {"a": 8.406, "b": 8.504, "c": 10.561, "alpha": 88.05, "beta": 72.48, "gamma": 86.99}, "sites": [["C", "2i", -0.0583, 0.2201, 0.0228], ["C", "2i", -0.0119, 0.4086, 0.8421], ["C", "2i", 0.1252, 0.6823, 0.061], ["C", "2i", 0.0847, 0.2121, 0.3902], ["C", "2i", 0.0534, 0.0219, 0.7028], ["C", "2i", 0.1107, 0.9558, 0.2969], ["C", "2i", 0.0774, 0.7806, 0.6159], ["C", "2i", 0.1861, 0.0748, 0.3459], ["C", "2i", 0.1102, 0.2209, 1.0082], ["C", "2i", 0.1547, 0.394, 0.8354], ["C", "2i", 0.3548, 0.5736, 0.1364], ["C", "2i", 0.399, 0.7903, 0.9637], ["C", "2i", 0.4056, 0.1756, 0.4211], ["C", "2i", 0.4531, 0.9258, 0.2943], ["H", "2i", 0.0518, 0.5134, 0.2266], ["H", "2i", 0.1368, 0.8515, 0.8992], ["H", "2i", 0.1311, 0.3106, 0.4283], ["H", "2i", 0.1111, 0.1146, 0.7396], ["H", "2i", 0.1777, 0.8463, 0.2613], ["H", "2i", 0.1611, 0.1485, 0.0749], ["H", "2i", 0.3238, 0.4518, 0.128], ["H", "2i", 0.3039, 0.6062, 0.2412], ["H", "2i", 0.351, 0.9114, 0.9884], ["H", "2i", 0.4101, 0.7724, 0.8592], ["H", "2i", 0.3315, 0.1765, 0.526], ["H", "2i", 0.3984, 0.2949, 0.3802], ["H", "2i", 0.4471, 0.9011, 0.1951], ["H", "2i", 0.4196, 0.82, 0.357], ["H", "2i", 0.4898, 0.5809, 0.108], ["H", "2i", 0.5224, 0.7757, 0.9773], ["H", "2i", 0.4185, 0.0488, 0.7142], ["H", "2i", 0.4641, 0.8539, 0.5871], ["N", "2i", 0.1511, 0.8928, 0.6589], ["N", "2i", 0.2908, 0.6772, 0.0496], ["N", "2i", 0.2201, 0.305, 0.915], ["N", "2i", 0.3462, 0.0623, 0.3482], ["Se", "2i", 0.2072, 0.5903, 0.5446], ["Se", "2i", 0.3266, 0.5077, 0.7073]], "relaxed_in": "r²SCAN+rVV10", "starting_structure": "a measured one from the Crystallography Open Database"}, "ground_state": {"method": "r²SCAN+rVV10", "program": "dft", "energy_above_hull_meV_per_atom": 187, "magnetic_order": "none"}, "notes_on_the_results": {"notes": ["Every transition is moved up by 0.81 eV, which makes the least direct gap 3.49 eV, as in HSE06. That is also its band gap.", "The transition across r²SCAN+rVV10's least direct gap, at the zone-boundary point k = (0.5, 0, 0), is weak: its Kane energy 2|p|²/m is 0.06 eV, as a mean over polarisations. The first transition at that point whose mean Kane energy is 1 eV or more lies 1.60 eV higher.", "Some polarisation reaches 1 per μm at 3.49 eV, and at 3.78 eV all of them do, a spread of 0.29 eV. The first polarisation lies at 35° from a and the last at 29° from b, 45° apart.", "Up to 10 eV, the mean ε₂, smoothed by 0.1 eV, has peaks of 0.77 at 4.0 eV, 5.3 at 5.3 eV, 2.9 at 6.9 eV and 2.9 at 7.4 eV.", "The remaining notes are on the crystal's structure and ground state.", "The crystal's relaxation moved far from the starting structure.", "Its volume ends 6% smaller than in the measured structure from which it began. The calculation leaves out thermal and zero-point expansion."]}, "run_times": {"this_property": ["HSE06 single point with band energies (76 atoms, 12 k-points, bands at 6 k-points): 46 s on 32 vCPUs (Intel Xeon).", "r²SCAN+rVV10 single point with independent-particle optics (76 atoms, 24 k-points, 304 bands, k·p interpolation between the k-points): 42 s on 16 vCPUs (AMD EPYC).", "r²SCAN+rVV10 single point with independent-particle optics (76 atoms, 24 k-points, 1 k-point for the optics, 105 empty bands): 40 s on 16 vCPUs (Intel Xeon).", "Together these used 46 vCPU-minutes."]}}